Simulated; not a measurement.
{"formula": "BaSrGa2Si2", "space_group": "P-3m1", "property": "surface energy and work function", "of": {"face": "(0 0 0 1)", "terminations": ["Ga, with Si at 0.11 Å beneath it as cut", "Ba, with Ga at 2.53 Å beneath it as cut"]}, "method": {"name": "r²SCAN on a slab", "program": "dft", "known_error": "In our r²SCAN tests, work functions were 0.2 eV too low on average and up to 0.7 (37 faces of 16 crystals), and five elements' mean surface energies within 21% of measurement; compounds' are untested."}, "notes": ["The surface stress is rough: in our test on one face of a metal, it went from 0.8 to 1.9 N/m with the mesh and the thickness.", "The cut breaks 19.7 Ba–Ga (3.50 Å) and 19.7 Ba–Si (3.59 Å) bonds per nm², for the two new faces together.", "The slab's two sides differ, so its energy and stress are their means, and any pair of numbers is in the order of the terminations.", "The slab is bare and stoichiometric. A learned potential (PET-OMat) chose its cut and starting positions, from which r²SCAN relaxed it, with its middle held. A reconstruction may have been missed, and no other thickness was tried."], "caution": "Some of these results are doubtful; see the notes after them.", "values": {"mean_surface_energy_J_per_m2": 0.88, "work_function_eV": [4.8, 2.72], "mean_tensile_surface_stress_averaged_over_directions_N_per_m": 0.6, "outer_atoms_move_out_from_slab_middle_A": [{"Ga": 0.11}, {"Ba": -0.1}]}, "structure": {"cell": {"a": 4.197, "c": 9.944}, "sites": [["Ba", "1a", 0, 0, 0], ["Sr", "1b", 0, 0, 0.5], ["Ga", "2d", "1/3", "2/3", 0.2546], ["Si", "2d", "1/3", "2/3", 0.7343]], "relaxed_in": "r²SCAN", "starting_structure": "a calculated one from the Alexandria database", "slab": {"atoms": 12, "thickness_A": 19.9, "surface_cell": {"a": 4.2, "b": 4.2, "gamma": 120.0}}}, "ground_state": {"method": "r²SCAN", "program": "dft", "energy_above_hull_meV_per_atom": 2, "magnetic_order": "none"}, "notes_on_the_results": {"notes": ["Those differ slightly, which adds to the error of any difference between the runs, and can by itself fail a check.", "Another cut of this face gives 0.94 J/m²."]}, "run_times": {"this_property": ["The learned potential PET-OMat, first guess at the structure, which DFT may not use (6 atoms): 7 s on 4 vCPUs (AMD EPYC).", "The learned potential PET-OMat, screening and relaxations of candidate slabs, 3 runs (at most 112 atoms): from 18 s (1 face) to 3.2 min (13 faces) on 16 vCPUs (AMD EPYC), summing to 4.2 min.", "r²SCAN relaxation in a fixed cell, 5 runs (cell with vacuum): from 15 s (12 atoms, 81 k-points, 6 steps) to 1.8 min (48 atoms, 20 k-points, 7 steps) on 16 vCPUs (Intel Xeon), summing to 5.9 min.", "r²SCAN single point, 5 runs: from 33 s (12 atoms, 728 k-points) to 68 s (24 atoms, 78 k-points, cell with vacuum) on 16 vCPUs, summing to 4.0 min.", "r²SCAN single point, 4 runs: from 26 s (6 atoms, 1,183 k-points) to 1.7 min (6 atoms, 1,495 k-points) on 4 vCPUs (Intel Xeon), summing to 4.3 min.", "r²SCAN single point (24 atoms, 104 k-points, cell with vacuum): 86 s on 16 vCPUs (Intel Xeon).", "Together these used 4.4 vCPU-hours.", "These runs were for 5 cuts of its faces together."]}}